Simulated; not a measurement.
{"formula": "CsKSn2Bi2", "space_group": "P3m1", "property": "refractive index and optical absorption", "method": {"name": "r²SCAN with spin–orbit coupling, by independent particles, with the shift that would give HSE06's gap without the coupling, and without excitons, local fields or phonons", "program": "dft", "known_error": "In our tests it missed 15 measured gaps of compounds of Tl, Pb or Bi by 0.4 eV on average, mostly too low, and eight refractive indices were 4% too high."}, "notes": ["Each transition is smeared by 0.1 eV, which limits how well an onset is placed.", "The remaining notes are on the crystal's structure and ground state.", "The ground state's two gaps alone don't show whether spin–orbit coupling has inverted the bands.", "Without spin–orbit coupling, the gap in r²SCAN+rVV10 of a compound of Pb, Bi or Po can be far wider than the real one, as it is in PbTe and Bi₂Te₃."], "caution": "Some of these results are doubtful; see the notes after them.", "values": {"refractive_index_at_long_wavelengths": 4.25, "electronic_permittivity": 18.1, "refractive_index_at_589_nm": 3.74, "refractive_index_at_589_nm_by_polarisation": {"across c": 4.04, "along c": 3.11}, "birefringence_at_long_wavelengths": 0.891, "birefringence_at_589_nm": 0.927, "abbe_number": null, "onset_of_direct_absorption_at_1_per_μm_eV": 0.26, "onset_above_band_gap_eV": 0.11, "onset_of_direct_absorption_at_10_per_μm_eV": 1.2, "direct_absorption_at_589_nm_per_μm": 39, "efficiency_of_an_ideal_solar_cell_0.5_μm_thick_by_direct_absorption_percent": 0.5}, "structure": {"cell": {"a": 4.535, "c": 13.541}, "sites": [["Cs", "1a", 0, 0, 0], ["K", "1b", "1/3", "2/3", 0.4995], ["Sn", "1c", "2/3", "1/3", 0.3143], ["Sn", "1c", "2/3", "1/3", 0.7878], ["Bi", "1a", 0, 0, 0.6805], ["Bi", "1b", "1/3", "2/3", 0.2071]], "relaxed_in": "r²SCAN+rVV10", "starting_structure": "a calculated one from the Open Quantum Materials Database"}, "ground_state": {"method": "r²SCAN+rVV10", "program": "dft", "energy_above_hull_meV_per_atom": 7, "magnetic_order": "none"}, "notes_on_the_results": {"notes": ["Every transition is moved up by 0.03 eV, which without the coupling would make the least direct gap 0.28 eV, as in HSE06. The coupling narrows r²SCAN's least direct gap by 0.06 eV, to 0.19 eV, which the shift makes 0.22 eV. It narrows r²SCAN's band gap by 0.04 eV, and the same change turns the 0.18 eV in HSE06 into 0.15 eV.", "The polarisations' onsets lie close together: their spread, from where one reaches 1 per μm to where all do, is 0.04 eV.", "Up to 7 eV, the mean ε₂, smoothed by 0.1 eV, has peaks of 14 at 2.2 eV and 14 at 2.9 eV.", "Light of 589 nm lies above the direct gap, so the index there is the real part of a complex one, which we haven't tested and which can change fast with the wavelength. The mean index doesn't rise from 656 nm to 486, where it is 3.76 and 3.20, so it has no Abbe number.", "Sunlight (AM1.5G) offers 69.0 mA/cm² above the band gap of 0.15 eV, of which a film 500 nm thick on a mirror, with no reflection at its front, absorbs 68.4 by direct transitions. With only the radiative loss of a perfect absorber with that gap, a film's efficiency would be 0.5%.", "Without the coupling, by the same functional and shift, absorption would reach 1 per μm at 0.28 eV, which is 0.10 eV above its band gap of 0.18 eV; at 589 nm the absorption would be 32 per μm and the index 4.13; a film's efficiency would be 1.0%.", "The coupling could be strong enough here to have inverted the bands, which this crystal's symmetry wouldn't show. If it has, this isn't an ordinary insulator's spectrum.", "The onsets share the error of HSE06's gap. In our tests on 27 semiconductors to which it gave under 1 eV, HSE06 missed the measured gap by 0.2 eV on average."]}, "run_times": {"this_property": ["r²SCAN single point, 2 runs (6 atoms): 6 s (50 k-points) and 10 s (192 k-points) on 4 vCPUs (Intel Xeon).", "r²SCAN single point with band energies, 4 runs (6 atoms, 144 k-points): from 10 s (bands at 19 k-points) to 22 s (bands at 57 k-points) on 4 vCPUs (Intel Xeon), summing to 66 s.", "HSE06 single point with band energies, 4 runs (6 atoms, 72 k-points): from 27 s (bands at 20 k-points) to 77 s (bands at 21 k-points) on 16 vCPUs, summing to 2.9 min.", "r²SCAN+SOC single point with band energies (6 atoms, 72 k-points, with a search for the band edges over many further k-points): 15 s on 16 vCPUs (Intel Xeon).", "r²SCAN+SOC ground state and band symmetries (6 atoms, 72 k-points): 42 s on 16 vCPUs (Intel Xeon).", "r²SCAN+SOC single point with independent-particle optics (6 atoms, 225 k-points, 6,075-point k-mesh for the optics, 158 bands): 3.5 min on 16 vCPUs (AMD EPYC).", "r²SCAN single point with independent-particle optics (6 atoms, 225 k-points, 6,075-point k-mesh for the optics, 79 bands): 53 s on 16 vCPUs (AMD EPYC).", "r²SCAN single point with independent-particle optics (6 atoms, 144 k-points, 79 bands, k·p interpolation between the k-points): 42 s on 4 vCPUs (Intel Xeon).", "Together these used 2.3 vCPU-hours."]}}